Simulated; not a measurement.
{"defect": "interstitial F", "place": "4.1 Å inside the electrode from interface 1", "stack": "monoclinic HfO₂(001) between Ti₃AlC(001) electrodes", "series": ["Interstitial F, in a stack of monoclinic HfO₂(001) between Ti₃AlC(001) electrodes, by its depth", "Interstitial F inside the electrode, for monoclinic HfO₂ between electrodes, by the electrode"], "model": "The clean cell has 276 atoms and an area of 132 Å², with sides of 11.5 and 11.6 Å. It repeats the electrode and the oxide with no vacuum, so it's a shorted capacitor with two interfaces, whose outer planes of metal are 18.8 Å apart. The electrode is 5 atomic planes of cubic antiperovskite Ti₃AlC(001), ending in its planes of Ti and Al, as a stand-in for TiAlC. It's strained by −1.7% and −3.0% in the plane, to fit the oxide, which has r²SCAN's lattice. The oxide has its exact formula, with no further oxygen for the electrode. From interface 1 to 2, its planes of 10 cations have 10, 20, 20, 20, 20, 20 and 10 O atoms before, between and after them. The learned potential PET-MAD annealed its faces from 2200 K, with springs that kept the electrode whole and the layers from mixing. r²SCAN took the lowest of 2 such stacks, tried 14 local disturbances on it (none of the last round lowered it by over 0.06 eV), and relaxed its atoms and period. It is one model, and a real interface has many structures.", "method": "Plane-wave PAW DFT, with waves that fade out about a cutoff of 510 eV and end at 561, a shifted 2×2×1 k-mesh and 0.2 eV of Gaussian smearing, extrapolated to none. The meta-GGA r²SCAN relaxed all the atoms. The screened hybrid HSE06, the meta-GGA LAK and the GGA PBEsol are single points on its structures. Each functional's last run had a search for lower electronic states, and a free spin unless a note says otherwise. A hybrid gives the oxide the widest gap of these, and is the least suited to the metal. The learned potential PET-MAD tried it in 14 voids of this region, and relaxed 23 more starts around the best. r²SCAN relaxed 5 of the resulting forms. Before r²SCAN's lowest form was chosen, another learned potential relaxed 64 distortions of the best so far, and r²SCAN relaxed 3 of the new forms that it gave. The lattice is the clean stack's. Every formation energy includes r²SCAN's step to a 4×4×1 mesh, which is −0.01 eV. The oxide's band edges are its bulk's in the same functional, lined up by the potential at its inner atoms. The cell is neutral, so any charge on the defect comes from the electrodes, whose Fermi level sets it. Every value is for this cell's 7.5 × 10¹³ defects per cm², with no correction to a lone defect. Inside the oxide that density favours smaller charges, lowers a positive defect's levels and raises a negative one's. No value has vibrations or temperature.", "known_errors": "Against 10 measured barriers for electrons, in stacks with stoichiometric interfaces, HSE06 was 1.34 eV off on average (42% of their size), mostly too low. That failed our check, as it did no better between like cases than predicting no change. Against 8 measured barriers for electrons, in stacks with oxidised interfaces, HSE06 was 0.80 eV off on average (25% of their size), mostly too low. That failed our check, as it did no better between like cases than predicting no change. A defect's shift of the barrier had the measured sign in 9 of 9 cases in HSE06, as a median over sites, though 7 of those medians were under 0.1 eV. No formation energy or size of a shift was checked. Where this model's barriers differ from a real gate's, a defect inside the oxide can take another charge there, and its energy differs by about its charge times that. In r²SCAN, doubling the cell's area (at one k-point) lowered the formation energies of charged defects inside the oxide by 0.07 to 0.21 eV in HfO₂ (four cases, averaging 3.5% of their mean size) and by 0.4 to 0.5 eV in SiO₂ (three, 23%). It moved two in amorphous Al₂O₃ by −0.1 and +0.7 eV, the second of which had rebuilt the small cell's glass, and two at an interface by up to 0.06 eV. A harder search, from other random starts, agreed within 0.02 eV in 22 of 23 sampled cases, and lowered one O vacancy in a glass by 1.4 eV (23%). Both used only PET-MAD. Further starts from another learned potential lowered 5 of 50 cases by over 0.1 eV, by a median of 0.4 eV (19%) and up to 4.8, and the method says whether this case had those. No search annealed, so a lower form can still be missed, above all in a glass.", "notes": ["In PBEsol the oxide's inner atoms hold a little charge at the Fermi level, in the tails of the electrode's states or in states of their own.", "With a free spin HSE06 makes a false magnet of this electrode (0.12 μB on its average atom), so its values here have no spin."], "conventions": "A formation energy exchanges atoms with F₂ molecules. Edges and peaks count from the Fermi level, and the near atoms' places from the defect, with z rising through the oxide from interface 1 to 2. The barrier runs from the Fermi level to the oxide's conduction edge. The bands' shift fades towards a far electrode because the two are shorted. The barrier's shift follows that of the bands back to the nearer interface, and a positive one raises the electrode's effective work function.", "formation_energy_eV": {"HSE06": -2.16, "LAK": -2.32, "r²SCAN": -2.46, "PBEsol": -2.33}, "electron_barrier_of_the_clean_interface_eV": {"HSE06": 0.85, "LAK": 0.69, "r²SCAN": 0.57, "PBEsol": 0.41}, "shift_of_that_barrier_eV": {"HSE06": -0.01, "LAK": -0.01, "r²SCAN": 0.0, "PBEsol": 0.0}, "agreement_of_the_functionals": {"formation_energy": "the same sign in all, with a spread of 0.30 eV, or 13% of its mean size", "shift_of_the_barrier": "within 0.02 eV of zero in all, with a spread of 0.01 eV"}, "relaxed_structure": {"r²SCAN": {"bonds_angstrom": {"F277": {"Al56": 1.9, "Ti52": 2.13, "Ti42": 2.13, "Ti20": 2.14, "Ti60": 2.17}}, "largest_move_of_a_host_atom_angstrom": {"within 5 Å": 0.27, "beyond": 0.09}, "near_atoms_angstrom": {"F277": [0.0, 0.0, 0.0], "Al56": [1.33, 1.36, -0.04], "Ti52": [1.26, -1.72, -0.05], "Ti42": [-1.69, 1.3, 0.02], "Ti20": [-0.23, -0.21, -2.12], "Ti60": [-0.24, -0.23, 2.14], "Al43": [-1.9, -1.9, -0.04], "C76": [1.11, -1.72, 2.05], "C21": [-1.71, 1.17, -2.12], "C36": [1.12, -1.72, -2.14], "C61": [-1.72, 1.18, 2.18], "Ti74": [2.62, -0.32, 2.31], "Ti19": [-0.31, 2.65, -2.29], "Ti59": [-0.33, 2.68, 2.27], "Ti34": [2.63, -0.33, -2.35], "Ti22": [-3.14, -0.3, -1.95], "Ti62": [-3.13, -0.32, 1.98]}}}, "other_minima_without_the_electronic_search": {"r²SCAN": [{"eV_higher": 0.04, "bonded_to": "four Ti and one Al"}, {"eV_higher": 0.27, "bonded_to": "four Ti and one Al"}]}, "electrons": {"HSE06": {"oxide_edges_nearest_the_defect_in_the_clean_stack_eV": {"valence": -4.83, "conduction": 0.85}, "bader_charges": {"F277": -1.02, "Al56": -0.66, "Ti52": 1.27, "Ti42": 1.23, "Ti20": 1.28, "Ti60": 1.29}, "their_changes_from_the_clean_stack": {"Al56": 0.61, "Ti52": 0.04, "Ti42": 0.05, "Ti20": 0.05, "Ti60": 0.04}, "shift_of_the_oxide's_bands_eV_by_distance_from_that_interface": {"4 Å": -0.01, "7 Å": -0.01, "9 Å": -0.01, "12 Å": -0.01, "15 Å": -0.01}}, "LAK": {"oxide_edges_nearest_the_defect_in_the_clean_stack_eV": {"valence": -4.11, "conduction": 0.69}, "bader_charges": {"F277": -0.98, "Al56": -0.98, "Ti52": 1.4, "Ti42": 1.36, "Ti20": 1.42, "Ti60": 1.42}, "their_changes_from_the_clean_stack": {"Al56": 0.63, "Ti52": 0.02, "Ti42": 0.02, "Ti20": 0.03, "Ti60": 0.02}, "spin_on_the_near_atoms_muB": 0.12, "shift_of_the_oxide's_bands_eV_by_distance_from_that_interface": {"4 Å": -0.01, "7 Å": -0.01, "9 Å": -0.01, "12 Å": -0.01, "15 Å": -0.01}}, "r²SCAN": {"oxide_edges_nearest_the_defect_in_the_clean_stack_eV": {"valence": -4.02, "conduction": 0.57}, "bader_charges": {"F277": -0.99, "Al56": -0.75, "Ti52": 1.27, "Ti42": 1.23, "Ti20": 1.28, "Ti60": 1.28}, "their_changes_from_the_clean_stack": {"Al56": 0.63, "Ti52": 0.03, "Ti42": 0.04, "Ti20": 0.04, "Ti60": 0.03}, "spin_on_the_near_atoms_muB": 0.14, "shift_of_the_oxide's_bands_eV_by_distance_from_that_interface": {"4 Å": -0.01, "7 Å": -0.01, "9 Å": -0.01, "12 Å": -0.01, "15 Å": 0.0}}, "PBEsol": {"oxide_edges_nearest_the_defect_in_the_clean_stack_eV": {"valence": -3.56, "conduction": 0.41}, "bader_charges": {"F277": -1.0, "Al56": -0.47, "Ti52": 1.13, "Ti42": 1.09, "Ti20": 1.14, "Ti60": 1.14}, "their_changes_from_the_clean_stack": {"Al56": 0.57, "Ti52": 0.06, "Ti42": 0.06, "Ti20": 0.07, "Ti60": 0.05}, "spin_on_the_near_atoms_muB": 0.0, "shift_of_the_oxide's_bands_eV_by_distance_from_that_interface": {"4 Å": 0.0, "7 Å": 0.0, "9 Å": 0.0, "12 Å": 0.0, "15 Å": 0.0}}}, "run_times": ["survey of an interstitial's places with the learned potential PET-MAD (277 atoms): 87 s on 16 vCPUs (AMD EPYC).", "search of the defect's forms with the learned potential PET-MAD (277 atoms): 184 s on 16 vCPUs (Intel Xeon).", "relaxation with r²SCAN (276 atoms): 187 s on 16 vCPUs (AMD EPYC).", "single point with r²SCAN, 3 runs (276 to 277 atoms): 1,720 to 4,150 s each on 32 vCPUs (AMD EPYC, Intel Xeon).", "relaxation with r²SCAN, 9 runs (276 to 277 atoms): 973 to 3,225 s each on 32 vCPUs (AMD EPYC, AMD EPYC 9755, Intel Xeon).", "relaxations with a learned potential, and not DFT (277 atoms): 10 s on one shared H100.", "single point with r²SCAN (276 atoms): 109 s on one H200.", "single point with r²SCAN (277 atoms): 3,309 s on 60 vCPUs (AMD EPYC).", "single point with HSE06, 2 runs (276 atoms): 100 to 821 s each on one H200.", "run in the DFT code that needed a larger machine (277 atoms): 1,480 s on 32 vCPUs (AMD EPYC).", "single point with HSE06 (277 atoms): 7,338 s on 60 vCPUs (Intel Xeon).", "single point with LAK, 2 runs (276 to 277 atoms): 1,757 to 3,265 s each on 32 vCPUs (AMD EPYC).", "single point with PBEsol, 2 runs (276 to 277 atoms): 1,761 to 2,904 s each on 32 vCPUs (AMD EPYC, Intel Xeon)."]}